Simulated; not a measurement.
{"formula": "Pb2SiO4", "space_group": "P-1", "property": "effective masses", "method": {"name": "r²SCAN without spin–orbit coupling or phonons, as the bare bands' conductivity masses, averaged over each edge's carriers at 300 K", "program": "The DFT code and BoltzTraP2 26.3.1", "known_error": "In our tests against HSE06 with spin–orbit coupling, r²SCAN's mean masses were 8% off for the electrons of 12 semiconductors and 13% off for the holes of nine, which were mostly too light."}, "notes": ["A carrier's mass is the harmonic mean over directions.", "The distance to the next band is the least at one k-point, among the states within 0.1 eV of the edge.", "Spin–orbit coupling on its heavy atoms can change the masses markedly.", "Coordinates of k are in the reciprocal axes of the conventional cell.", "The remaining notes are on the crystal's structure and ground state.", "The gap in r²SCAN is typically 20 to 30% too narrow, by our tests.", "With spin–orbit coupling a gap in r²SCAN is usually too narrow, so it needn't be nearer the real one than the gap without."], "values": {"electron_mass_mₑ": 0.72, "electron_masses_by_direction_mₑ": {"at 8° from [1−10]": 0.52, "at 17° from [111]": 0.61, "at 19° from the normal to the ab plane": 1.7}, "electron_density_of_states_mass_mₑ": 0.83, "effective_density_of_conduction_states_at_300_K_per_cm3": 1.9e+19, "conduction_bottom_at": "zone-boundary point k = (0.5, 0.5, 0.5)", "distance_to_the_next_conduction_band_eV": 0.01, "hole_mass_mₑ": 1.8, "hole_masses_by_direction_mₑ": {"at 15° from [111]": 0.97, "at 12° from [01−1]": 3.0, "at 16° from [1−10]": 3.1}, "hole_density_of_states_mass_mₑ": 2.2, "effective_density_of_valence_states_at_300_K_per_cm3": 8.1e+19, "valence_top_at": "zone-boundary point k = (0.5, 0.5, 0.5)", "distance_to_the_next_valence_band_eV": 0.35}, "structure": {"cell": {"a": 7.189, "b": 7.227, "c": 9.975, "alpha": 88.61, "beta": 77.73, "gamma": 63.57}, "sites": [["Pb", "2i", 0.1536, 0.2644, 0.1899], ["Pb", "2i", 0.2352, 0.0058, 0.5365], ["Pb", "2i", 0.2572, 0.4954, 0.4831], ["Pb", "2i", 0.3166, 0.2055, 0.8144], ["Si", "2i", 0.2237, 0.7414, 0.1566], ["Si", "2i", 0.3479, 0.6879, 0.8356], ["O", "2i", 0.0145, 0.7272, 0.2443], ["O", "2i", 0.0999, 0.3121, 0.4149], ["O", "2i", 0.2114, 0.773, 0.9943], ["O", "2i", 0.2122, 0.6222, 0.7526], ["O", "2i", 0.2636, 0.9198, 0.2225], ["O", "2i", 0.3992, 0.1911, 0.5872], ["O", "2i", 0.4152, 0.8559, 0.7582], ["O", "2i", 0.432, 0.5187, 0.1575]], "relaxed_in": "r²SCAN", "starting_structure": "a calculated one from the Materials Cloud three-dimensional crystals database, as copied in the data set Massive Atomic Diversity"}, "ground_state": {"method": "r²SCAN", "program": "dft", "energy_above_hull_meV_per_atom": 0, "magnetic_order": "none"}, "run_times": {"this_property": ["r²SCAN single point with band energies, 5 runs (28 atoms, 24 k-points): from 22 s (bands at 71 k-points) to 51 s (bands at 320 k-points) on 16 vCPUs (AMD EPYC), summing to 3.1 min.", "BoltzTraP2, band interpolation and Boltzmann transport (28 atoms, 6 bands, 584 irreducible k-points): 6 s on 4 vCPUs (Intel Xeon).", "Together these used 51 vCPU-minutes."]}}